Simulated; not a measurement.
{"title": "Dissociative adsorption, on bare monoclinic WO₃(001): SiH₃(NiPr₂) dissociates at its bond to NiPr₂", "sort": "dissociative adsorption", "process": "Steps of this sort occur in chemical vapour and atomic layer deposition. These molecules and this surface are one of many combinations that were calculated for comparison, and need not be a working process.", "equation": "SiH₃(NiPr₂) → SiH₃* + NiPr₂*", "notation": "A star marks what is bound to the surface. NiPr₂ is diisopropylamido.", "surface": "bare monoclinic WO₃(001)", "molecules": ["SiH₃(NiPr₂), (diisopropylamino)silane (DIPAS)"], "series": [{"series": "on several surfaces: SiH₃(NiPr₂) dissociates at its bond to NiPr₂", "what_changes": "the surface", "here": "bare monoclinic WO₃(001)"}], "method": {"slab": "The slab was cut from the bulk crystal, with 4 layers of octahedra, of which the lowest 2 are held. Half of the outer W keep their upright O. Its back is bare and relaxed. The cell has r²SCAN+rVV10's own lattice constants. The crystal's relaxed lattice is up to 2.5% from the measured one (Acta Cryst. B 25, 1420), and the slab's W planes lie 3 to 4% further apart than in that relaxed crystal. For this record DFT relaxed all but the 64 held atoms of the slab's 128 (W₃₂O₉₆), in a periodic cell of 10.42 by 10.42 Å at 90° (1.08 nm²) that is 35 Å high.", "dft": "Plane-wave PAW DFT in our DFT code, with a cutoff of 540 eV (around which the plane waves fade out), a 2×2 mesh of k-points shifted from Γ by 0.5 and 0.5 of a step, Gaussian smearing of 0.01 eV and a dipole correction. Each gas is one molecule in a box, at the same cutoff. Structures were converged on r²SCAN+rVV10's own forces, to 0.03 eV/Å unless a doubt says otherwise, by our optimiser, in which a learned potential only chooses the next point. Each energy is then a single point with a search for lower electronic states, magnetic ones included. The values in HSE06-D3(BJ), rev-vdW-DF2 and RPBE are such single points on r²SCAN+rVV10's structures, and not those methods' own minima or saddles. RPBE has no dispersion term, so can put a state that dispersion binds, as it does a large adsorbed molecule, far too high.", "search": "Paths were searched with the potential PET-MAD (PET-MAD-S 1.6, learned from r²SCAN without spin), with D3(BJ) added. From 5 choices of reacting atoms it relaxed 372 poses with the bonds half made, tried to climb from 62 of them to saddles, and drove the bonds from 30 other starts, and found 6 paths, repeats included. The choices were of these sorts: with the molecule's Si brought to an O atom bonded to one W, and its N to a W atom bonded to five O; with the molecule's Si brought to an O atom bonded to two W, and its N to a W atom bonded to five O, across the bond between those; with the molecule's Si brought to an O atom bonded to two W, and its N to a W atom bonded to five O. A second learned potential made 164 further searches for saddles and relaxed 200 poses of the adsorbed gas. 4 of the lowest paths were then tried in DFT. The record gives one that runs downhill from the gas if there is one, and otherwise the lowest, preferring those without side reactions. Each saddle has a negative curvature in DFT, and was followed down on both sides. A lower path, or another reaction altogether, may exist. Any barrier between the gas and the path's start wasn't searched for in DFT.", "warnings": "The optimiser's points go through the program's interface for dynamics, which can warn of a trajectory's energy whenever the search jumps to an unrelated structure. A real change of electronic state at a given structure shows against its single point, and is then listed as a doubt."}, "known_errors": ["This sort of step missed our check against measurements. Against 2 measured activation energies of water's and methanol's sticking on Si(001), with zero-point terms added, r²SCAN+rVV10 was off by 0.45 eV on average (123% of their mean size), and too low in each. On the same structures the error was 0.27 eV (74%) in HSE06-D3(BJ), 0.33 eV (92%) in rev-vdW-DF2, 0.15 eV (40%) in RPBE. An apparent activation energy of sticking is only a rough measure of the saddle's energy from the gas. No precursor was checked.", "In 97 random steps of this kind, searched with one potential, a second search with twice the tries found a path more than 0.1 eV lower, or one with no barrier, in 16, where barriers averaged 0.9 eV. Three slower ones hadn't ended, and neither search can find a mechanism that wasn't among its routes.", "On our structures, mostly of non-metals, VASP's single points repeated 133 of r²SCAN+rVV10's barriers to 0.008 eV on average (1% of their mean size), and 159 reaction energies to 0.012 eV (1%). A finer k-mesh moved such values by under 0.01 eV on average (under 1%), and by 0.17 eV at most.", "Energies are electronic ones, extrapolated to no smearing, with no zero-point, thermal or entropy terms and no spin–orbit coupling. They hold for this slab and coverage, and the slab's size wasn't varied for this case."], "doubts": ["Some of these results are doubtful; see the notes after them."], "reacting_bonds": {"site_and_mechanism": "with the molecule's Si brought to an O atom bonded to one W, and its N to a W atom bonded to five O", "bonds_to_form": ["Si129–O127", "N136–W110"], "bonds_to_break": ["Si129–N136"]}, "outcome": "One saddle was found on the path.", "values": [{"quantity": "barrier", "definition": "The energy of the saddle less that of the adsorbed complex. The path itself starts 0.23 eV above the latter, and no barrier between those two was calculated.", "eV": null, "withheld_because": ["The single point of the saddle, whose energy is the one used, lies 0.68 eV below the run that made its structure, so the two are probably in different electronic states."]}, {"quantity": "saddle's energy from the gas", "definition": "The energy of the saddle less that of the reactants apart. It's negative where the saddle lies below the gas's level.", "eV": null, "withheld_because": ["The single point of the saddle, whose energy is the one used, lies 0.68 eV below the run that made its structure, so the two are probably in different electronic states."]}, {"quantity": "reverse barrier", "definition": "The energy of the saddle less that of the path's end.", "eV": null, "withheld_because": ["The single point of the saddle, whose energy is the one used, lies 0.68 eV below the run that made its structure, so the two are probably in different electronic states."]}, {"quantity": "largest rise", "definition": "Each method's own largest rise from one state to a later one, between the reactants and the products, among the states that it calculated. In r²SCAN+rVV10 it's from the adsorbed complex to the saddle.", "eV": null, "withheld_because": ["The single point of the saddle, whose energy is the one used, lies 0.68 eV below the run that made its structure, so the two are probably in different electronic states."]}, {"quantity": "adsorption energy", "definition": "The energy of the adsorbed complex less that of the reactants apart. It's negative where the gas binds, before it reacts. Only places near the reacting sites were searched.", "eV": {"r²SCAN+rVV10": -0.98, "HSE06-D3(BJ)": -1.09, "rev-vdW-DF2": -0.8, "RPBE": 0.48}, "agreement": "The slab's 3 methods with dispersion agree on the sign, and span 0.29 eV, or 30% of r²SCAN+rVV10's value. RPBE, without dispersion, has the opposite sign to r²SCAN+rVV10."}, {"quantity": "reaction energy", "definition": "The energy of the path's end less that of the reactants apart. It's negative where the step releases energy. The product is the minimum in which this path ends, and may not be the lowest.", "eV": {"r²SCAN+rVV10": 0.1, "HSE06-D3(BJ)": 0.56, "rev-vdW-DF2": 0.31, "RPBE": 2.51}, "agreement": "The slab's 3 methods with dispersion agree on the sign, and span 0.46 eV. RPBE, without dispersion, has the same sign as r²SCAN+rVV10."}, {"quantity": "reaction energy to the lowest product found", "definition": "The same equation's energy, to the lowest product of a separate search over sites and conformers, which a learned potential proposed and DFT relaxed. No path to that product was calculated. This case's series take this value. Its route or site, before it relaxed: with the molecule's Si brought to an O atom bonded to one W, and its N to a W atom bonded to five O. In it W110 is bonded to O94, O114, O119, O103, O111 and N136; O127 is bonded to Si129 and W115; Si129 is bonded to H130, H132, H131 and O127; N136 is bonded to C137, C134 and W110.", "eV": {"r²SCAN+rVV10": -0.42, "HSE06-D3(BJ)": -0.23, "rev-vdW-DF2": 0.01, "RPBE": 2.11}, "agreement": "The slab's 3 methods with dispersion lie on both sides of zero, and span 0.43 eV, or 102% of r²SCAN+rVV10's value. RPBE, without dispersion, has the opposite sign to r²SCAN+rVV10."}], "notes": ["No rate is given, since the barrier or the vibrations that were calculated don't support one.", "HSE06-D3(BJ)'s values are less sure, since the program warned of the surface before the step, the saddle, the path's end and the adsorbed complex (dispersion reference change, gap may close)."], "states": {"about": "All of these are r²SCAN+rVV10's, unless a key names another method. An atom's number is its place in the cell, and a bonded neighbour is any atom within about 1.3 times the sum of the covalent radii, which at a saddle can be a mere contact. Energies count from the surface before the step, with any arriving gas far away. An imaginary wavenumber is from DFT's curvature along a direction that the optimiser's model gave, so its size is a lower limit. Stiff vibrations are the harmonic ones above 1300 cm⁻¹, of the atoms around the reacting bonds alone. Atoms' moments are Hirshfeld's. A slab's gap and edges are those of the whole thin slab at its k-points, surface states and underside included, so they aren't the material's own. Those points omit Γ, so they can overstate even the slab's gap, and serve only to compare states. Where a molecule has no bound empty level, its LUMO is a state of its box. The dipole is the whole cell's, and is positive where its positive end is on top.", "in_order": [{"state": "the surface before the step", "is": "a minimum", "bonded_neighbours_Å": {"W110": "O94 1.73, O111 1.85, O119 1.86, O103 1.90, O114 1.92", "O127": "W115 1.69"}, "bader_charges_e": {"W110": 3.13, "O127": -0.79}, "gap_eV": {"r²SCAN+rVV10": 2.05, "HSE06-D3(BJ)": 2.95}, "band_edges_from_the_vacuum_eV": {"r²SCAN+rVV10": {"highest_filled": -8.37, "lowest_empty": -6.32}, "HSE06-D3(BJ)": {"highest_filled": -9.12, "lowest_empty": -6.17}}, "dipole_e_Å": -0.01}, {"state": "the arriving gas", "is": "a molecule of SiC₆H₁₇N", "lengths_Å": {"Si129–N136": 1.72}, "stiff_vibrations_per_cm": [1375, 1408, 2146, 2210, 2216, 3000, 3030], "bonded_neighbours_Å": {"Si129": "H131 1.48, H132 1.48, H130 1.49, N136 1.72", "N136": "C134 1.47, C137 1.47, Si129 1.72"}, "bader_charges_e": {"Si129": 2.9, "N136": -1.54}, "homo_lumo_gap_eV": {"r²SCAN+rVV10": 4.97, "HSE06-D3(BJ)": 5.33}}, {"state": "the adsorbed complex", "is": "a minimum off the path, the lowest that was found with the gas whole, which may lie at another site", "energy_eV": -0.98, "lengths_Å": {"Si129–N136": 1.7, "H131–W107": 2.15, "Si129–W107": 3.6}, "stiff_vibrations_per_cm": [1370, 1418, 1945, 2241, 2282, 3023, 3051], "bonded_neighbours_Å": {"W107": "O95 1.74, O101 1.85, O121 1.87, O105 1.92, O123 1.93, H131 2.15", "Si129": "H132 1.47, H130 1.48, H131 1.54, N136 1.70", "H131": "Si129 1.54, W107 2.15", "N136": "C137 1.48, C134 1.48, Si129 1.70"}, "bader_charges_e": {"W107": 3.11, "Si129": 2.9, "H131": -0.69, "N136": -1.55, "sum over the atoms from the gas": 0.14}, "gap_eV": {"r²SCAN+rVV10": 0.06, "HSE06-D3(BJ)": 0.75}, "dipole_e_Å": 0.47, "other_bonds_since_the_reactants": "W107–H131 formed"}, {"state": "the path's start", "is": "a minimum", "energy_eV": -0.75, "lengths_Å": {"Si129–O127": 3.19, "N136–W110": 5.38, "Si129–N136": 1.73}}, {"state": "the saddle", "is": "a saddle", "lengths_Å": {"Si129–O127": 1.66, "N136–W110": 3.42, "Si129–N136": 3.64}, "angles_deg": {"N136–Si129–O127": 63, "Si129–N136–W110": 99}, "imaginary_wavenumber_per_cm": 38, "stiff_vibrations_per_cm": [1378, 2232, 2238, 2257, 2856, 2971], "bonded_neighbours_Å": {"W110": "O94 1.73, O119 1.88, O103 1.89, O114 1.89, O111 1.90", "O127": "Si129 1.66, W115 1.84", "Si129": "H131 1.48, H130 1.48, H132 1.48, O127 1.66", "N136": "C137 1.42, C134 1.43"}, "bader_charges_e": {"W110": 3.1, "O127": -1.32, "Si129": 2.93, "N136": -0.91, "sum over the atoms from the gas": 0.94}, "moments_muB": {"cell": -0.12, "N136": -0.68, "W118": 0.12, "W116": 0.12, "W107": 0.11}, "gap_eV": {"r²SCAN+rVV10": 0.02, "HSE06-D3(BJ)": 0.04}, "dipole_e_Å": 0.61}, {"state": "the path's end", "is": "a minimum", "energy_eV": 0.1, "lengths_Å": {"Si129–O127": 1.66, "N136–W110": 2.11, "Si129–N136": 4.92}, "stiff_vibrations_per_cm": [1370, 1399, 2231, 2237, 2254, 3146, 3187], "bonded_neighbours_Å": {"W110": "O94 1.82, O119 1.86, O114 1.89, O103 1.96, O111 2.00, N136 2.11", "O127": "Si129 1.66, W115 1.86", "Si129": "H131 1.48, H132 1.48, H130 1.48, O127 1.66", "N136": "C134 1.47, C137 1.47, W110 2.11"}, "bader_charges_e": {"W110": 3.09, "O127": -1.34, "Si129": 2.93, "N136": -1.09, "sum over the atoms from the gas": 0.67}, "gap_eV": {"r²SCAN+rVV10": 0.03, "HSE06-D3(BJ)": 0.39}, "dipole_e_Å": 0.54}]}, "structures": {"about": "Positions in Å of the reacting groups and the atoms that hold them, with the vacuum along +z. The slab is periodic in its plane, so two bonded atoms may be printed a cell apart. The minima and saddles are r²SCAN+rVV10's.", "the path's start": "O94 9.44 0.59 17.75; O103 8.33 2.34 19.70; W110 9.49 0.87 19.45; O111 10.91 2.06 19.66; O114 8.04 -0.19 20.07; W115 12.05 3.56 20.18; O119 10.61 -0.51 20.04; O127 11.83 3.47 21.86; Si129 11.67 3.15 25.03; H130 12.66 2.27 24.36; H131 11.79 2.92 26.50; H132 11.95 4.58 24.77; C133 9.40 1.07 22.75; C134 9.80 1.32 24.20; C135 8.75 0.76 25.16; N136 10.09 2.73 24.45; C137 8.99 3.69 24.33; C138 8.73 4.39 25.67; C139 9.25 4.71 23.22; H140 8.45 1.57 22.51; H141 10.19 1.45 22.10; H142 9.27 0.00 22.58; H143 10.73 0.77 24.38; H144 7.78 1.24 25.02; H145 9.06 0.90 26.20; H146 8.61 -0.31 24.98; H147 8.10 3.13 24.06; H148 9.59 4.99 25.98; H149 8.51 3.66 26.45; H150 7.88 5.07 25.58; H151 9.42 4.20 22.28; H152 8.38 5.36 23.12; H153 10.12 5.33 23.45", "the saddle": "O94 9.41 0.59 17.78; O103 8.31 2.34 19.76; W110 9.47 0.87 19.48; O111 10.91 2.10 19.63; O114 8.06 -0.20 20.14; W115 12.07 3.56 19.96; O119 10.65 -0.47 20.07; O127 12.04 3.42 21.80; Si129 13.09 2.83 22.95; H130 13.45 1.44 22.61; H131 12.41 2.89 24.26; H132 14.29 3.70 22.94; C133 8.32 -0.44 23.92; C134 9.63 0.00 23.26; C135 10.85 -0.38 24.15; N136 9.77 1.36 22.86; C137 9.07 2.36 23.58; C138 9.33 2.41 25.11; C139 9.32 3.75 23.02; H140 8.23 -0.12 24.96; H141 7.46 -0.06 23.37; H142 8.26 -1.52 23.90; H143 9.77 -0.60 22.35; H144 10.80 0.14 25.11; H145 11.78 -0.13 23.65; H146 10.83 -1.45 24.31; H147 7.99 2.14 23.47; H148 10.39 2.60 25.29; H149 9.04 1.50 25.64; H150 8.75 3.24 25.52; H151 9.37 3.73 21.93; H152 8.52 4.43 23.31; H153 10.27 4.15 23.39", "the path's end": "O94 9.46 0.75 17.89; O103 8.32 2.40 19.86; W110 9.47 0.81 19.71; O111 10.98 2.11 19.73; O114 7.88 -0.21 19.92; W115 12.08 3.52 19.92; O119 10.65 -0.61 19.92; O127 12.02 3.67 21.77; Si129 12.98 4.22 23.01; H130 14.08 3.25 23.18; H131 12.13 4.29 24.22; H132 13.50 5.56 22.66; C133 10.07 -1.25 23.05; C134 10.60 0.12 22.60; C135 11.26 0.84 23.77; N136 9.60 0.85 21.82; C137 8.60 1.59 22.60; C138 7.95 0.88 23.79; C139 9.09 2.99 23.00; H140 9.33 -1.16 23.84; H141 9.61 -1.78 22.21; H142 10.90 -1.85 23.42; H143 11.43 -0.06 21.92; H144 10.60 1.04 24.61; H145 11.71 1.78 23.44; H146 12.07 0.20 24.14; H147 7.77 1.73 21.92; H148 8.61 0.73 24.64; H149 7.53 -0.08 23.50; H150 7.13 1.52 24.12; H151 9.45 3.54 22.13; H152 8.26 3.54 23.44; H153 9.89 2.94 23.73"}, "notes_on_the_results": {"doubts": ["The program warned of the lowest product in HSE06-D3(BJ) (dispersion reference change, gap may close).", "A lower electronic state turned up at the path's start, and was relaxed there. The path itself was followed in a higher one.", "Another proposed path, which might be lower, came to nothing in DFT. The path has a hump, at which no saddle was found.", "At the saddle none of the step's own bonds is clearly forming or breaking: each is either well beyond a bond's length or little changed by the unstable mode, in which N136 moves most. So it's either a very loose saddle or that of another motion on the way, such as a group's turning. Values that rest on it are this path's, and a better path may lie lower."]}, "run_times": ["search for the step's paths with the learned potential PET-MAD and D3(BJ), 2 runs (153 atoms): 9,461 to 13,271 s each on 16 vCPUs (AMD EPYC, Intel Xeon).", "first guesses at the step's saddles with the learned potential PET-MAD and D3(BJ), 2 runs (153 atoms): 630 to 857 s each on 16 vCPUs (AMD EPYC, Intel Xeon).", "searches for saddles and their ends with a learned potential, and not DFT, 6 runs (153 atoms): 18 to 577 s each on one shared H100.", "turning groups about their bonds, with no energies, 2 runs: 2 to 4 s each on 4 vCPUs (AMD EPYC, Intel Xeon).", "relaxations with a learned potential, and not DFT, 3 runs (153 atoms): 20 to 43 s each on one shared H100.", "checks of the proposed structures with the learned potential PET-MAD and D3(BJ), 3 runs (153 atoms): 33 to 433 s each on 8 vCPUs (AMD EPYC, Intel Xeon).", "r²SCAN+rVV10 relaxation in our DFT code, with the learned potential PET-MAD choosing the steps, 17 runs (128 to 153 atoms): 94 to 15,894 s each on 16 vCPUs (AMD EPYC, AMD EPYC 9755, Intel Xeon, Intel Xeon 6975P-C).", "r²SCAN+rVV10 single point in our DFT code, with a search for lower electronic states, 20 runs (128 to 153 atoms): 437 to 3,440 s each on 16 vCPUs (AMD EPYC, AMD EPYC 9755, Intel Xeon, Intel Xeon 6975P-C).", "r²SCAN+rVV10 relaxation of a molecule in our DFT code, with the learned potential PET-MAD choosing the steps (25 atoms): 45 s on 8 vCPUs (AMD EPYC).", "r²SCAN+rVV10 single point of a molecule in our DFT code, with a search for lower electronic states (25 atoms): 52 s on 8 vCPUs (AMD EPYC).", "r²SCAN+rVV10 search for saddles and their ends in our DFT code, with the learned potential PET-MAD choosing the steps, 3 runs (153 atoms): 13,710 to 54,055 s each on 16 vCPUs (AMD EPYC, Intel Xeon 6975P-C).", "search for the lowest product with the learned potential PET-MAD and D3(BJ) (153 atoms): 887 s on 16 vCPUs (AMD EPYC).", "rev-vdW-DF2 single point of a molecule in our DFT code, with a search for lower electronic states (25 atoms): 30 s on 8 vCPUs (AMD EPYC).", "RPBE single point of a molecule in our DFT code, with a search for lower electronic states (25 atoms): 18 s on 8 vCPUs (AMD EPYC).", "HSE06-D3(BJ) single point of a molecule in our DFT code, with a search for lower electronic states (25 atoms): 13 s on one H200.", "rev-vdW-DF2 single point in our DFT code, with a search for lower electronic states, 4 runs (128 to 153 atoms): 126 to 1,039 s each on 16 vCPUs (AMD EPYC, AMD EPYC 9755, Intel Xeon).", "RPBE single point in our DFT code, with a search for lower electronic states, 4 runs (128 to 153 atoms): 144 to 897 s each on 16 vCPUs (AMD EPYC, AMD EPYC 9755, Intel Xeon).", "HSE06-D3(BJ) single point in our DFT code, with a search for lower electronic states, 4 runs (128 to 153 atoms): 37 to 52 s each on one H100.", "r²SCAN+rVV10 force constants by finite differences in our DFT code, 6 runs (128 to 153 atoms): 1,111 to 31,692 s each on 16 vCPUs (AMD EPYC, AMD EPYC 9755, Intel Xeon).", "r²SCAN+rVV10 force constants by finite differences in our DFT code (25 atoms): 403 s on 8 vCPUs (AMD EPYC).", "rev-vdW-DF2 single points on 3 structures in our DFT code, with a search for lower electronic states (153 atoms): 3,059 s on 16 vCPUs (AMD EPYC 9755).", "RPBE single points on 3 structures in our DFT code, with a search for lower electronic states (153 atoms): 3,535 s on 16 vCPUs (AMD EPYC 9755).", "HSE06-D3(BJ) single points on 3 structures in our DFT code, with a search for lower electronic states (153 atoms): 171 s on one H100."]}